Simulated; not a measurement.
{"material": "an amorphous solid of 80.0% TeO₂, 20.0% WO₃ by moles", "nominal_atomic_percent": {"O": 68.75, "Te": 25.0, "W": 6.25}, "how_its_cells_were_made": "The learned potential PET-MAD-S 1.6 cooled 6 melts of about 100 atoms (starting temperature 2700 to 3100 K) at 59 to 68 K/ps, with its pressure corrected to DFT's, to 45% of their starting temperature, and then to 300 K in a few ps. VASP, in r²SCAN+rVV10 without spin, then relaxed each glass's atoms and volume at 0 K. Springs kept the hot anions from pairing. So fast a quench leaves more disorder than a real glass has, and the composition may really crystallise or unmix.", "cell": "Number 6 of 6. One cell's values scatter about the glass's.", "atoms_in_the_cell": {"O": 68, "Te": 25, "W": 6}, "structure": {"method": "A learned potential's quench, last relaxed in r²SCAN+rVV10 by our DFT code.", "cubic_cell_side_angstrom": 11.557, "positions_angstrom": {"O": [[10.81, 5.75, 11.55], [11.32, 11.16, 10.22], [4.03, 6.94, 9.49], [8.83, 0.72, 2.09], [8.81, 3.47, 7.5], [10.01, 10.35, 1.06], [0.66, 1.53, 7.13], [6.62, 4.49, 3.03], [5.96, 0.8, 5.66], [11.28, 4.9, 6.54], [2.36, 0.51, 9.24], [3.98, 3.89, 3.56], [3.13, 9.87, 7.26], [5.21, 8.3, 3.31], [4.06, 1.41, 4.13], [7.17, 9.91, 1.55], [8.52, 7.35, 11.06], [2.19, 10.92, 0.13], [9.36, 8.76, 3.02], [11.38, 6.14, 8.87], [3.54, 9.45, 10.09], [2.01, 4.87, 1.68], [1.87, 6.05, 10.77], [4.24, 4.89, 10.95], [10.59, 0.77, 4.99], [2.81, 9.26, 2.58], [10.85, 6.29, 4.18], [6.85, 1.93, 3.68], [8.31, 4.91, 9.69], [7.92, 10.83, 4.06], [8.83, 10.48, 10.16], [4.44, 10.43, 4.8], [3.97, 0.27, 1.91], [5.91, 1.21, 8.32], [6.65, 4.94, 6.52], [1.46, 4.73, 4.37], [1.7, 8.04, 8.63], [0.93, 7.74, 1.15], [4.54, 5.86, 1.93], [5.4, 6.04, 4.54], [10.89, 7.71, 6.47], [7.32, 10.2, 6.67], [5.82, 7.17, 11.43], [0.35, 8.71, 3.88], [2.28, 5.08, 8.05], [3.99, 4.59, 6.08], [9.73, 3.29, 0.03], [8.29, 2.01, 9.64], [8.94, 4.52, 5.02], [6.86, 4.84, 0.27], [6.89, 2.2, 0.93], [9.87, 11.15, 7.69], [3.94, 7.2, 7.1], [3.48, 1.22, 6.88], [0.73, 2.3, 9.76], [5.6, 2.83, 10.33], [10.74, 4.2, 2.41], [1.55, 11.43, 3.42], [9.86, 9.79, 5.44], [6.74, 6.78, 8.88], [2.6, 2.06, 0.14], [4.72, 0.33, 10.79], [1.55, 1.99, 4.68], [0.08, 1.12, 0.66], [2.74, 6.94, 3.6], [8.59, 8.53, 8.31], [5.54, 9.15, 8.39], [8.57, 7.37, 5.1]], "Te": [[4.05, 10.57, 0.39], [4.14, 5.43, 7.82], [5.38, 3.69, 0.51], [0.85, 6.34, 7.29], [0.88, 9.32, 2.18], [11.37, 4.01, 0.68], [6.92, 8.4, 7.38], [8.5, 5.17, 6.74], [6.14, 6.43, 2.81], [6.49, 1.13, 10.13], [3.63, 8.67, 4.25], [9.46, 3.46, 9.42], [5.54, 4.1, 4.91], [9.92, 0.23, 11.36], [3.81, 6.7, 11.37], [4.91, 0.0, 7.08], [0.8, 0.4, 5.44], [8.83, 11.3, 5.94], [10.01, 9.72, 8.91], [5.56, 0.23, 3.83], [10.99, 4.42, 4.6], [2.53, 1.43, 2.97], [2.13, 2.07, 8.16], [0.35, 7.08, 10.71], [8.07, 2.48, 2.38]], "W": [[3.42, 8.64, 8.49], [2.75, 5.2, 3.21], [7.25, 6.34, 10.55], [8.59, 10.29, 2.43], [10.19, 7.98, 4.83], [1.45, 1.03, 10.94]]}}, "density": {"method": "The volume that VASP's r²SCAN+rVV10 gave after the learned potential's quench.", "known_error": "It was 4% from the measured density (root mean square) in 45 oxide glasses and dense films.", "g_per_cm3": 5.79}, "thermal_conductivity": {"method": "Calculated by the harmonic theory of Allen and Feldman, in r²SCAN+rVV10 without spin, by our plane-wave PAW DFT code. That relaxed the cell's atoms again at its volume, to 0.003 eV/Å, and found its force constants by perturbation theory, at 500 eV and Γ. They were interpolated to 4×4×4 wavevectors, with the long-ranged forces of the Born charges. A mode's diffusivity sums its couplings to the others by the heat flux, and we gave that sum's delta function a Gaussian's standard deviation of 0.96 meV, which is four spacings of the lower half of the modes. The modes have Bose–Einstein statistics, and the structure is frozen at every temperature. Anharmonicity, the long free paths of sound waves, any electrons' heat and a film's interfaces are left out.", "known_error": "It usually reads low, and it failed its check on films. For about 55 bulk oxide glasses at room temperature, it gave a median 0.8 of the measured value, and 0.65 to 1.1 for eight in ten. About a quarter of those were measured as diffusivities, which we multiplied by our own heat capacities. For 19 oxide and nitride films the median was 0.8 too, but that range was 0.5 to 1.6, and it predicted the changes between one laboratory's films no better than assuming none. In–Zn and In–Ga–Zn oxides read 0.45 to 0.75, and no oxide of Hf or Zr could be checked. Other temperatures are nearly unchecked, and the cold values can be much lower still, as Si₃N₄'s was at 100 K.", "at_300_k_w_per_m_k": 0.495, "along_x_y_and_z_at_300_k_w_per_m_k": [0.475, 0.426, 0.583], "by_temperature_w_per_m_k": {"100 K": 0.287, "150 K": 0.365, "200 K": 0.422, "250 K": 0.464, "300 K": 0.495, "400 K": 0.536, "500 K": 0.56, "600 K": 0.575}}, "dielectric_response": {"method": "Perturbation theory in r²SCAN+rVV10 by our DFT code, on a shifted 2×2×2 mesh, with the ions' part from the harmonic modes at Γ. One soft mode can dominate that part in a cell.", "known_error": "These weren't themselves checked against measurements. In 356 oxide cells both constants were a median 2% above those of a method in VASP, whose static constant erred by about 25% against measured oxides. That one was 1.6 to 1.8 times too high for five of nine films with much La or Zr, and only 0.4 to 0.6 of the four highest measured constants, those of Nb₂O₅, SrTa₂O₆, LaLuO₃ and a bismuth borate.", "electronic_dielectric_constant": 4.45, "static_dielectric_constant": 25.3, "mean_born_charges_e": {"O": -2.21, "Te": 4.61, "W": 5.79}}, "run_times": ["r²SCAN+rVV10 relaxation, perturbation theory with a field and Allen–Feldman sums in our DFT code (99 atoms): 745 s on 16 vCPUs (AMD EPYC)."]}